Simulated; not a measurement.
{"formula": "SiO2", "space_group": "C2/c", "property": "quasiparticle band gap", "method": {"name": "G₀W₀ from r²SCAN, without phonons or spin–orbit coupling", "program": "dft", "known_error": "In our tests on 11 crystals to which it gave over 7 eV, G₀W₀ from r²SCAN missed the measured band gap by 0.45 eV on average and by up to 0.9, and was too wide in all five oxides and too narrow in three of four fluorides."}, "notes": ["Those differ slightly, which adds to the error of any difference between the runs, and can by itself fail a check.", "Excitons absorb light below this gap: by some tens of meV in a covalent semiconductor, by up to several tenths of an eV in an oxide, and by 1 to 4 eV where molecular ions or separate groups, such as NO₂⁻ or VO₄³⁻, hold them.", "The DFT code gives the quasiparticle levels, and our own scripts extrapolate them in plane waves and k-points and interpolate them onto a denser mesh of k-points.", "Coordinates of k are in the reciprocal axes of the conventional cell."], "structure": {"cell": {"a": 13.786, "b": 4.867, "c": 8.708, "beta": 128.84}, "sites": [["Si", "4e", 0, 0.0317, 0.25], ["Si", "8f", 0.1666, 0.2518, 0.1533], ["O", "8f", 0.0638, 0.2249, 0.1853], ["O", "8f", 0.1059, 0.1607, 0.9315], ["O", "8f", 0.2121, 0.4331, 0.6867]], "relaxed_in": "r²SCAN", "starting_structure": "a measured one from the Crystallography Open Database"}, "values": {"band_gap_eV": 9.74, "gap_type": "indirect", "valence_top_at": "near k = (1, 0.37, 0)", "conduction_bottom_at": "Γ", "least_direct_gap_eV": 9.93, "least_direct_gap_at": "Γ", "numerical_error_eV": 0.1, "quasiparticle_weight_at_valence_top": 0.82, "quasiparticle_weight_at_conduction_bottom": 0.88, "gap_between_the_same_states_in_r²SCAN_eV": 6.59, "gap_between_the_same_states_with_bare_exchange_eV": 16.4}, "measured": ["Measured on SiO2 (amorphous, fused silica): band gap 9.0 eV (298 K).", "Measured on SiO2 (quartz, P3121): band gap 9.3 eV (single crystal, 298 K, indirect).", "Measured on SiO2 (phase not stated): band gap 9.0 eV (300 K).", "Measured on SiO2 (P42/mnm): optical gap 8.75 eV (single crystal, 290 K, optical absorption threshold)."], "ground_state": {"method": "r²SCAN", "program": "dft", "energy_above_hull_meV_per_atom": 0, "band_gap_eV": 6.59, "magnetic_order": "none"}, "notes_on_the_results": {"notes": ["On 32 k-points, with the screening and the empty bands cut off at 100 eV, G₀W₀'s gap is an unconverged 9.08 eV. Extrapolating the mesh, from 16 and 32 points, changes that by −0.01 eV. Extrapolating the basis, by runs with harder PAW files and cutoffs of up to 260 eV on a coarser mesh, and by a remainder that is fitted to higher cutoffs in small cells, changes it by +0.68 eV. An edge lies between the mesh's points, where the correction is interpolated. The numerical error is about ±0.10 eV, mostly from the basis.", "Leaving out phonons usually makes so wide a gap wider than the real one, but G₀W₀ itself can fall short here, and the two errors then partly cancel: against measured gaps with the phonons' narrowing removed, G₀W₀ from r²SCAN was 0.3 eV too narrow in MgO and 0.9 in LiF."]}, "run_times": {"this_property": ["G₀W₀@r²SCAN quasiparticle energies with their ground state, 2 runs (18 atoms, 565 bands, 100 eV screening cutoff): 15 s (4 k-points) and 32 s (16 k-points) on 4 vCPUs (AMD EPYC).", "G₀W₀@r²SCAN quasiparticle energies with their ground state (18 atoms, 32 k-points, 565 bands, 100 eV screening cutoff): 22 s on 16 vCPUs (AMD EPYC).", "G₀W₀@r²SCAN quasiparticle energies with their ground state, 2 runs (18 atoms, 4 k-points): 92 s (604 bands, 105 eV screening cutoff) and 7.9 min (1,143 bands, 165 eV screening cutoff) on 4 vCPUs (AMD EPYC).", "G₀W₀@r²SCAN quasiparticle energies with their ground state (18 atoms, 4 k-points, 2,214 bands, 260 eV screening cutoff): 6.4 min on 16 vCPUs (AMD EPYC).", "r²SCAN single point with band energies (18 atoms, 45 k-points, bands at 6 k-points): 9 s on 4 vCPUs (AMD EPYC).", "Together these used 2.5 vCPU-hours."]}}